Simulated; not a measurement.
{"formula": "NiAmAtO6", "space_group": "P312", "property": "plasma frequency and Fermi velocity", "method": {"name": "r²SCAN+U (U = 2.4 eV on Ni)", "program": "The DFT code and BoltzTraP2 26.3.1", "known_error": "In our tests on 28 metals, its plasma frequencies missed the measured ones by 13% in the median and were mostly too high, most of all in the magnets Fe and FeSn, at 1.7 and 2.6 times the measured."}, "notes": ["BoltzTraP2 interpolated the bands from 546 irreducible k-points. The sums over the Fermi surface are at 300 K, without spin–orbit coupling. The plasma frequency is Drude's, unscreened. All electrons are taken to have one mean free path λ, which isn't calculated. Correlations that make electrons heavier are left out.", "In reality an actinide's 5f bands are much changed by spin–orbit coupling and by correlation, which are left out, so these figures are only a rough guide wherever those bands reach the Fermi level.", "These figures depend on the U, and this method can leave a real Mott insulator metallic.", "These are the figures of the magnetic order that is given, and can change much with that order.", "The remaining notes are on the crystal's structure and ground state.", "Nearly all the compounds of Am and At from which the hull is built are copies of like elements' compounds, so a missing competing phase is likelier than usual.", "Spin–orbit coupling, left out unless a result names it, is strong in At. In our r²SCAN tests it raised four astatides' formation energies by 0.2 eV per At atom, lowered KAtF₄'s by as much, and narrowed the astatides' gaps by up to 0.9 eV.", "A partly filled 5f shell has several states in r²SCAN, and a calculation can end in one that is up to 0.1 eV per atom above the lowest, with another gap and another ranking of the magnetic orders. In our tests against measurement, r²SCAN bound trivalent americium too weakly, by about 0.8 eV for each Am atom, and tetravalent by 0.4. So it can make americium divalent where it really isn't.", "The ground state's moments on americium are the spins alone, without the orbital moments that spin–orbit coupling brings. In trivalent americium, the usual kind, the orbital moment cancels the spin, so americium may really have no moment.", "r²SCAN puts the filled 5f levels of americium too high and the empty ones too low, which can close a gap, and then makes its magnetic order unreliable.", "The ground state's two gaps alone don't show whether spin–orbit coupling has inverted the bands.", "r²SCAN+U can choose the wrong magnetic order, or give one to a crystal that really has none."], "caution": "Some of these results are doubtful; see the notes after them.", "values": {"plasma_frequency_eV": 0.32, "rms_fermi_velocity_1e5_m_per_s": 1.44, "resistivity_times_mean_free_path_1e-16_ohm_m2": 706, "lowest_plasma_frequency_eV": 0.29, "highest_plasma_frequency_eV": 0.39, "resistivity_times_mean_free_path_along_best_axis_1e-16_ohm_m2": 519, "resistivity_times_mean_free_path_along_worst_axis_1e-16_ohm_m2": 860, "spin_polarisation_of_current_percent": 98}, "structure": {"cell": {"a": 5.299, "c": 4.825}, "sites": [["Ni", "1a", 0, 0, 0], ["Am", "1d", "1/3", "2/3", 0.5], ["At", "1e", "2/3", "1/3", 0], ["O", "6l", 0.3226, -0.0023, 0.7621]], "relaxed_in": "r²SCAN+U (U = 2.4 eV on Ni)", "starting_structure": "a guess, made by putting other elements into another crystal's structure, with its cell estimated from like compounds, by learned potentials and a fit to DFT's volumes"}, "ground_state": {"method": "r²SCAN+U", "program": "dft", "energy_above_hull_meV_per_atom": 99, "magnetic_order": "ferromagnetic"}, "notes_on_the_results": {"notes": ["The plasma frequency is 0.29 eV in the ab plane and 0.39 along c, with a root mean square of 0.32.", "The resistivity times λ is 860 × 10⁻¹⁶ Ω m² in the ab plane and 519 along c, with a harmonic mean of 706.", "The mean plasma frequency is 0.32 eV for the majority spin and 0.03 eV for the minority spin, which add in squares. In these sums the two spins have 0.02 and 0.00 states per eV and atom. With one relaxation time, the current's spin polarisation is 98%, in favour of the majority spin.", "In this method it has few carriers, whose number rests on a slight overlap of the bands, so these figures are only rough.", "The remaining notes are on the crystal's structure and ground state.", "The crystal comes out as a metal with its U, which suits insulators: a U favours moments, and an order of charges or orbitals that would open a gap can be missed."]}, "run_times": {"this_property": ["r²SCAN+U single point with band energies, 5 runs (9 atoms, 1,536 k-points, spin-polarised): from 64 s (bands at 320 k-points) to 3.2 min (bands at 546 k-points) on 16 vCPUs, summing to 12 min.", "BoltzTraP2, band interpolation and Boltzmann transport, 3 runs (9 atoms, 5 bands): from 3 s (95 irreducible k-points) to 4 s (546 irreducible k-points) on 4 vCPUs (AMD EPYC), summing to 10 s.", "Together these used 3.2 vCPU-hours."]}}